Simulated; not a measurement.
{"formula": "Cs2V4O9", "space_group": "P4_2/m", "property": "altermagnetism and spin splitting", "method": {"name": "r²SCAN+U (U = 1 eV on V)", "program": "dft", "known_error": "Its classing of a given order agreed with a second analysis for all 137 antiferromagnets in our tests, so it is as sure as the calculated order and structure."}, "notes": ["These values belong to the calculated collinear order, which may well not be the real one, and another order would have others.", "In the calculated order, spins are opposed in all of the V–V pairs at 2.91 Å and in none at 3.00 Å. The real crystal's pattern can be another.", "The remaining notes are on the crystal's structure and ground state.", "r²SCAN+U can choose the wrong magnetic order, or give one to a crystal that really has none.", "A U can give moments to a compound with one d electron that really has none, as it does the metal SrVO₃, and VO₂, whose ions really pair."], "caution": "The crystal's structure or ground state is in some doubt; see the notes after the results.", "structure": {"cell": {"a": 5.731, "c": 15.281}, "sites": [["Cs", "4j", 0.2516, 0.2707, 0], ["V", "8k", 0.1426, 0.2897, 0.2983], ["O", "2e", 0, 0, 0.25], ["O", "8k", 0.1849, 0.621, 0.2828], ["O", "8k", 0.2149, 0.2362, 0.3994]], "relaxed_in": "r²SCAN+U (U = 1 eV on V)", "starting_structure": "a calculated one from the Materials Project"}, "values": {"is_altermagnet": false, "largest_spin_moment_within_a_sphere_μB": 0.68, "best_other_order_less_best_altermagnet_meV_per_magnetic_atom": -2.4}, "ground_state": {"method": "r²SCAN+U", "program": "dft", "energy_above_hull_meV_per_atom": 0, "magnetic_order": "antiferromagnetic", "kind_of_order_is_decided_in_this_method": false}, "notes_on_the_results": {"notes": ["It isn't an altermagnet, since a translation takes one spin's atoms to the other's, which makes the two spins' bands the same at every k-point. Of the orders that were searched, the best altermagnet lies 2.4 meV per V higher. That compares the best order of each sort on the structure and k-points of the search's rougher runs, and so leaves out what each gains by relaxing.", "The remaining notes are on the crystal's structure and ground state.", "The magnetic order is undecided, since the lowest states are too close to rank with confidence."]}}